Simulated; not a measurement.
{"formula": "InSb", "space_group": "F-43m", "property": "an error bar on a formation energy", "method": {"name": "BEEF-vdW's ensemble, starting from the crystal as relaxed in r²SCAN+rVV10", "program": "VASP 6.6.1", "settings": {"compare": "elements"}, "run_in": "BEEF-vdW", "as_run": ["Energies in BEEF-vdW, by VASP. Each spread is one standard deviation over its ensemble of functionals, with the structures and densities held.", "The crystal was relaxed again in BEEF-vdW, and its volume grew by 8.2%."], "by_quantity": ["formation energy: BEEF-vdW, with its ensemble's spread"], "in_general": "The crystal, its elements and competing phases are relaxed in BEEF-vdW, a trained functional with an ensemble of variants (Wellendorff et al., 2012). Of our 124 nonmagnetic compounds, 65% had a measured enthalpy within one spread. BEEF-vdW's formation enthalpies were 0.18 eV per atom too shallow for insulators, 0.12 for carbides, nitrides and borides, and about right for intermetallics. The spread misses errors that all variants share, as in NiO. VASP gives the energies, their parts, forces and stresses, and ASE makes the ensemble's members from the parts. Our own scripts step the structures to their minima, take differences between phases, and work out the members' spread and shares."}, "notes": ["Energies in BEEF-vdW, by VASP. Each spread is one standard deviation over its ensemble of functionals, with the structures and densities held.", "It wasn't set against any competing phase."], "caution": "Some of these results are doubtful; see the notes after them.", "structure": {"cell": {"a": 6.522}, "sites": [["In", "4a", 0, 0, 0], ["Sb", "4c", 0.25, 0.25, 0.25]], "relaxed_in": "r²SCAN+rVV10", "starting_structure": "a measured one from the Crystallography Open Database"}, "values": {"formation_energy_in_BEEF-vdW_in_eV_per_atom": "-0.12 (relaxed again to a volume 8% larger than its ground state's)", "spread_of_the_formation_energy_over_BEEF-vdW's_ensemble_in_eV_per_atom": "0.05 (relaxed again to a volume 8% larger than its ground state's)"}, "notes_on_the_results": {"notes": ["The crystal was relaxed again in BEEF-vdW, and its volume grew by 8.2%.", "Formation energy: −0.120 eV per atom, with a spread of 0.050, from tetragonal In (space group I4/mmm) and rhombohedral Sb (space group R-3m).", "In BEEF-vdW the crystal relaxed again to a volume 8% larger than its ground state's. So a difference from a value for the ground state's structure may be partly the structure's."], "on_the_method": {"uncertainty_of_the_calculation": {"formation energy": "0.05 eV per atom"}}}, "run_times": {"this_calculation": ["VASP, BEEF-vdW single point (2 atoms, 4×4×4 k-mesh, light settings): 13 s on 16 vCPUs (AMD EPYC).", "The learned potential PET-OMat, finite-difference Hessian to precondition DFT's relaxation, 3 runs (2 atoms): 9 s each on 4 vCPUs, summing to 27 s.", "VASP, BEEF-vdW relaxation, 3 runs (2 atoms): from 58 s (11×11×11 k-mesh, 3 steps) to 92 s (9×9×9 k-mesh, 4 steps) on 16 vCPUs (AMD EPYC), summing to 3.8 min.", "VASP, BEEF-vdW single point with its error ensemble, 3 runs: from 24 s (1 atom, 16×16×16 k-mesh) to 79 s (2 atoms, 12×12×12 k-mesh) on 16 vCPUs, summing to 2.3 min.", "Together these used 1.7 vCPU-hours."]}}